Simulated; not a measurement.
{"formula": "C8H8Cl2N4Zn", "space_group": "Ccce", "property": "Bader charges", "method": {"name": "r²SCAN+rVV10, with Bader's analysis of the density", "program": "our DFT code", "known_error": "In our tests on over 100 crystals, our DFT code's and VASP's mean charges of an element differed by 0.01 e in the median, and by about 0.3 e at most, in perchlorates, where our DFT code's match a calculation with all the electrons."}, "notes": ["A Bader charge is not an oxidation state: in a salt it's usually smaller, and in an alloy it also counts how the atoms share the space.", "Our own script averages the atoms' charges, and gives any maximum of the density on a bond between two like atoms of a non-metal or metalloid to those atoms.", "The remaining notes are on the crystal's structure and ground state.", "The gap in r²SCAN+rVV10 is typically 20 to 30% too narrow, by our tests."], "values": {"mean_charges_e": {"Zn": 1.27, "C": 0.56, "N": -1.32, "H": 0.13, "Cl": -0.74}, "mean_basin_volumes_Å3": {"Zn": 9.5, "C": 10.2, "N": 13.0, "H": 5.7, "Cl": 33.5}}, "structure": {"origin_choice": 2, "cell": {"a": 10.051, "b": 10.456, "c": 10.112}, "sites": [["Zn", "4a", 0, 0.25, 0.25], ["C", "16i", 0.1456, 0.171, 0.5069], ["C", "16i", 0.2423, 0.1724, 0.6047], ["N", "16i", 0.1536, 0.2487, 0.4026], ["H", "16i", 0.0616, 0.1065, 0.5127], ["H", "16i", 0.2354, 0.1096, 0.6895], ["Cl", "8f", 0, 0.0182, 0.25]], "relaxed_in": "r²SCAN+rVV10", "starting_structure": "a measured one from the Crystallography Open Database"}, "ground_state": {"method": "r²SCAN+rVV10", "program": "our DFT code", "energy_above_hull_meV_per_atom": 248, "magnetic_order": "none"}, "notes_on_the_results": {"notes": ["The basins leave out 4% of the cell, where the density is under 0.001 electrons per bohr³."]}, "run_times": {"this_property": ["Our DFT code, r²SCAN+rVV10 single point with Bader charges (46 atoms, 72 k-points): 24 s on 16 vCPUs (AMD EPYC)."]}}